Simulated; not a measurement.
{"property": "core-level binding energies and their shifts (XPS)", "surface": "amorphous Al₂O₃ with 7.2 OH per nm²", "species": "GaMe3 (trimethylgallium), adsorbed whole. Its Ga is bonded to 1 O of the surface. Within the slab 1 O–H bond opened and 1 O–H bond formed.", "structure_from": "r²SCAN+rVV10 in our DFT code relaxed it, after a search with a learned potential. It's the lowest structure found in which the adsorbate stays whole, and its reactions, which may lead lower, weren't searched for. In that functional it lies at -1.35 eV from the clean slab and the free adsorbate.", "series": ["Core levels after adsorption of compounds of Ga on amorphous Al₂O₃ with 7.2 OH per nm², changing the ligands", "Core levels after adsorption of the compounds MMe3 on amorphous Al₂O₃ with 7.2 OH per nm², changing the central atom M", "Core levels after adsorption of GaMe3 on hydroxylated amorphous oxides, changing the oxide", "Core levels after adsorption of GaMe3 on hydroxylated Al₂O₃, changing its form and face", "Core levels after adsorption of GaMe3 on amorphous Al₂O₃, changing how the surface is ended"], "slab": "The slab was cut from a glass that the learned potential PET-MAD-S 1.6 quenched from the melt, and that r²SCAN+rVV10 relaxed to zero stress. Its lower part is held, and carries three split water molecules. That potential placed the water, and annealed the slab, and r²SCAN+rVV10 then chose among several forms. Here its cell has 36 Al, 61 O, 23 H, Ga and 3 C in all, on 1.11 nm², which makes 0.90 of the added species per nm². This is one patch of 1.1 nm² of one glass, whose sites differ from each other and from other patches'. The clean face is metastable, as a rearranged form of a slab of 111 atoms lies about 1.0 eV lower in r²SCAN+rVV10.", "definition": "A binding energy is the energy that takes one electron out of that atom's core shell, with the other electrons relaxed and the nuclei held, as in the main line of an X-ray photoelectron spectrum (XPS). It counts from the clean face's vacuum level, with the substrate's own lines held where they are on the clean face, as spectra are aligned in practice. A measured spectrum counts from the sample's Fermi level, and so lies several eV lower, so it's the distances between the lines here, the substrate's included, that compare with one. A shift is this line less the other, so that a positive one is a higher binding energy. Its initial-state part is the change in the depth of the shell's Kohn–Sham level without a hole, and its final-state part is the rest, which is negative where the hole is better screened. Satellites, multiplets and vibrations are left out.", "method": "Plane-wave PAW DFT in VASP 6.6.1, in r²SCAN, HSE06 and PBEsol, all on that one structure, with a cutoff of 450 eV, real-space projectors, Gaussian smearing of 0.05 eV, the Γ point, and the Coulomb kernel cut off across the vacuum. The PAW files are Al_GW, O, H, Ga_d and C. Each energy is the difference of two self-consistent total energies, with and without the hole (ΔSCF). The hole is spherical and has no spin, and the rest of the core is frozen. The runs have no spin. The electron leaves the slab. Our own classical correction turns the thin slab, with a hole in every cell, into a thick solid with one hole. It treats the hole as a charge in a layered dielectric (after Komsa and Pasquarello, Phys. Rev. Lett. 110, 095505, 2013), whose permittivity is the slab's own answer to a field in r²SCAN. With a hole the bands' fillings are held, with few or no empty bands, so VASP's warnings of too few bands and of their order are expected. The energy is minimised until a step gains under 3 meV, or for at most 16 steps (twice, if those still gain over 30), in PBEsol from the ground state's orbitals, and then in each other functional from the last one's. That aims at the state which grows out of the ground state, though where the hole pulls an empty level down, electrons can drift into it. Charges are Bader's, from critic2, and count the hole's own. They're only a rough guide to a shift, since a hole makes its atom's basin swell, and the border between two atoms of one element moves easily. So a species' gain of Bader electrons overstates what the hole draws from the slab, most of all where its atom is bonded to the surface. A bond here is a distance within about 0.4 Å of the sum of two covalent radii.", "scale": "The calculation gives only differences, so each functional is made to match one measured line of each element, which no shift depends on: Ga 2p3/2 at 1116.4 eV from the Fermi level in gallium (as given by the X-Ray Data Booklet), with HSE06 made to match r²SCAN on GaMe3 gas instead; C 1s at 290.84 eV in CH4 gas (as given by Wang and Chong, 2025); O 1s at 539.9 eV in H2O gas (as given by Ozaki et al., 2016); Al 2p3/2 at 72.7 eV from the Fermi level in aluminium (as given by Preobrajenski et al., 2021), with HSE06 made to match r²SCAN on AlCl3 gas instead. ", "known_errors": "Our lab check was on OH, water and small molecules on oxides, half of them on TiO₂. r²SCAN missed 14 measured shifts between two lines of one element in one sample by 0.30 eV on average, or 11% of their mean size (HSE06 by 0.31 eV and PBEsol by 0.29 eV), and by 1.1 at most, and had the right sign in 14 of the 14 of 0.2 eV or more. It missed 4 distances between lines of unlike elements by 0.34 eV on average, or 0.16% (HSE06 by 0.26 eV and PBEsol by 0.53 eV), and by 0.5 at most. That met our own marks. It had no case like this one, with such a species on this sort of substrate, so these values' errors may be larger. The scale of Ga and Al is set in a metallic crystal, and carries over to other materials less well. On such scales r²SCAN's binding energies of gases were off from measurements by -0.1 to +0.1 eV for Sn, -1.2 to -0.3 eV for Ti, -1.1 to -0.3 eV for Cr, +0.3 to +0.4 eV for Fe and +0.2 to +0.9 eV for Co (at most 0.3%), and no other element was tested. A distance between such a line and another element's has that error too, and shifts between like compounds should be surer. On the molecules by which we chose the PAW files, r²SCAN's shifts differed on average from those of all-electron PySCF, whose whole core relaxes, by 0.04 eV for Ga (2%; 4 molecules; 0.29 eV in the final-state part alone), 0.05 eV for C (1%; 10 molecules; 0.03 eV in the final-state part alone), 0.03 eV for O (2%; 8 molecules; 0.05 eV in the final-state part alone) and 0.15 eV for Al (6%; 6 molecules; 0.09 eV in the final-state part alone). In tests on a few insulators and semiconductors, a line moved by 0.03 eV on average and 0.16 at most with the holes twice as far apart, at the same coverage (21 holes, in PBEsol); by 0.03 eV on average and 0.10 at most with a thicker slab (9 holes, in PBEsol); by 0.01 eV on average and 0.08 at most with a finer k-mesh (15 holes, in PBEsol); by 0.03 eV on average and 0.13 at most with a cutoff of 600 eV and exact projectors (9 holes, in r²SCAN). Between our thin slabs of one compound, the distance of the substrate's own lines from each other varies by up to about 0.4 eV (0.7 in SrTiO₃). No shift of a surface species from a free molecule was checked against measurements, and such a one also has the error of the face's vacuum level. The lines are for this coverage, and include the field of the species in the other cells. In three PBEsol tests outside metals, a quarter of the coverage moved a line by 0.14 to 0.37 eV, or 14 to 27% of the species' change to the vacuum level. A line also depends on its structure: bonds 0.02 Å shorter moved one molecule's Hf 4f by 0.22 eV.", "substrate": {"about": "Its own lines are of a hole on one atom near the clean slab's middle, which is only 5 Å under its outermost atoms, moved by their initial-state shifts to the mean of that element's atoms there.", "binding_energy_eV": {"Al 2p3/2": {"r²SCAN": 79.2, "HSE06": 79.16, "PBEsol": 78.93}, "O 1s": {"r²SCAN": 536.03, "HSE06": 535.99, "PBEsol": 536.04}}, "standard_deviation_of_those_atoms'_levels_in_r²SCAN_eV": {"Al": 0.38, "O": 0.44}, "electronic_permittivity_in_the_slab's_middle_in_r²SCAN": 2.8, "change_of_the_vacuum_level_from_the_clean_face's_in_r²SCAN_eV": 0.52}, "lines": [{"line": "Ga 2p3/2", "atom": "Ga1", "which_is": "Ga in GaMe3, bonded to 3 C, and to O of the surface", "atoms_like_it_with_itself": 1, "bond_lengths_ang": {"C": [1.97, 1.99, 1.99], "surface O": [2.06]}, "height_over_the_clean_face's_outermost_heavy_atom_ang": 1.1, "binding_energy_eV": {"r²SCAN": 1120.95, "HSE06": 1120.95, "PBEsol": 1120.83}, "shifts": [{"from": "free GaMe3's Ga bonded to 3 C", "eV": {"r²SCAN": -2.2, "HSE06": -2.21, "PBEsol": -2.25}, "initial-state_part_in_r²SCAN_eV": -1.32, "final-state_part_in_r²SCAN_eV": -0.88}], "in_r²SCAN": {"bader_charge_without_and_with_the_hole_e": [1.37, 1.65], "species'_gain_of_bader_electrons_with_the_hole": 0.13, "correction_for_the_hole's_images_already_included_eV": 3.17}}, {"line": "C 1s", "atom": "C2", "which_is": "C in GaMe3, bonded to 3 H and Ga", "atoms_like_it_with_itself": 3, "bond_lengths_ang": {"H": [1.09, 1.09, 1.1], "Ga": [1.99]}, "height_over_the_clean_face's_outermost_heavy_atom_ang": 1.8, "binding_energy_eV": {"r²SCAN": 288.17, "HSE06": 288.18, "PBEsol": 288.23}, "shifts": [{"from": "free GaMe3's C bonded to 3 H and Ga", "eV": {"r²SCAN": -1.4, "HSE06": -1.41, "PBEsol": -1.44}, "initial-state_part_in_r²SCAN_eV": -0.6, "final-state_part_in_r²SCAN_eV": -0.8}], "in_r²SCAN": {"bader_charge_without_and_with_the_hole_e": [-0.41, -1.21], "species'_gain_of_bader_electrons_with_the_hole": 0.09, "range_of_the_like_atoms'_initial-state_shifts_from_this_one_eV": [-0.22, 0.07], "correction_for_the_hole's_images_already_included_eV": 3.24}}, {"line": "O 1s", "atom": "O3", "which_is": "surface O bonded to H and Al, and to Ga of the species", "atoms_like_it_with_itself": 1, "bond_lengths_ang": {"H": [0.96], "Al": [1.78], "species Ga": [2.06]}, "height_over_the_clean_face's_outermost_heavy_atom_ang": 0.0, "binding_energy_eV": {"r²SCAN": 537.04, "HSE06": 536.99, "PBEsol": 536.99}, "shifts": [{"from": "the substrate's own line", "eV": {"r²SCAN": 1.01, "HSE06": 1.0, "PBEsol": 0.95}, "initial-state_part_in_r²SCAN_eV": 0.31, "final-state_part_in_r²SCAN_eV": 0.7}], "in_r²SCAN": {"bader_charge_without_and_with_the_hole_e": [-1.43, null], "correction_for_the_hole's_images_already_included_eV": 3.02}}, {"line": "O 1s", "atom": "O4", "which_is": "surface O bonded to H and 2 Al", "atoms_like_it_with_itself": 1, "bond_lengths_ang": {"H": [1.02], "Al": [1.79, 1.8]}, "hydrogen_bonds": ["donated to O, 1.61 Å from the H"], "height_over_the_clean_face's_outermost_heavy_atom_ang": -2.5, "binding_energy_eV": {"r²SCAN": 537.93, "HSE06": 537.92, "PBEsol": 537.83}, "shifts": [{"from": "the substrate's own line", "eV": {"r²SCAN": 1.9, "HSE06": 1.93, "PBEsol": 1.79}, "initial-state_part_in_r²SCAN_eV": 1.36, "final-state_part_in_r²SCAN_eV": 0.54}], "in_r²SCAN": {"bader_charge_without_and_with_the_hole_e": [-1.57, -0.92], "correction_for_the_hole's_images_already_included_eV": 2.73}}, {"line": "O 1s", "atom": "O5", "which_is": "surface O bonded to 3 Al", "atoms_like_it_with_itself": 1, "bond_lengths_ang": {"Al": [1.78, 1.79, 1.95]}, "hydrogen_bonds": ["accepted from O, 1.61 Å from the H"], "height_over_the_clean_face's_outermost_heavy_atom_ang": -2.9, "binding_energy_eV": {"r²SCAN": 535.94, "HSE06": 535.9, "PBEsol": 536.0}, "shifts": [{"from": "the substrate's own line", "eV": {"r²SCAN": -0.09, "HSE06": -0.09, "PBEsol": -0.04}, "initial-state_part_in_r²SCAN_eV": -0.16, "final-state_part_in_r²SCAN_eV": 0.07}], "in_r²SCAN": {"bader_charge_without_and_with_the_hole_e": [-1.63, -0.94], "correction_for_the_hole's_images_already_included_eV": 2.73}}], "agreement_of_the_functionals": {"shifts_whose_sign_they_agree_on": 4, "shifts_whose_sign_they_disagree_on": 0, "other_shifts_within_0.1_eV_of_zero_in_one_or_more": 1, "their_mean_span": "0.07 eV, or 5% of the shifts' mean size"}, "clean_face's_top_atoms'_binding_energies_in_r²SCAN_eV": ["O bonded to H and 2 Al, 1.3 Å deep: 537.32", "O bonded to H and 2 Al, 2.4 Å deep: 537.54", "O bonded to H and Al, 0.0 Å deep: 536.31", "O bonded to H and Al, 0.5 Å deep: 537.19", "O bonded to H and 3 Al, 2.9 Å deep: 537.35", "O bonded to 3 Al, 2.8 Å deep: 535.97", "O bonded to 3 Al, 2.8 Å deep: 536.76", "O bonded to 2 Al, 2.5 Å deep: 535.84"], "structure": {"about": "In Å, with z along the outward normal. The atoms with lines are numbered, and the rest of the species and the slab's nearest atoms follow.", "cell_ang": [[10.363, 0.0, 0.0], [-0.074, 10.699, 0.0], [0.0, 0.0, 25.0]], "atoms": ["Ga1 0.00 0.00 0.00", "C2 -1.07 -1.54 0.64", "O3 -1.35 1.03 -1.16", "O4 1.50 2.06 -3.59", "O5 -0.90 1.22 -4.03", "H -0.87 -1.76 1.69", "H -0.83 -2.45 0.07", "H -2.14 -1.33 0.57", "C 0.43 1.47 1.24", "H -0.44 1.80 1.82", "H 0.83 2.35 0.71", "H 1.20 1.17 1.96", "C 1.37 -0.49 -1.36", "H 2.02 0.35 -1.63", "H 1.98 -1.30 -0.95", "H 0.87 -0.87 -2.25", "H -1.30 1.95 -0.88", "H 0.56 1.69 -3.52", "Al -1.75 2.70 -4.57", "Al -2.25 0.84 -2.68", "Al -0.70 -0.44 -4.68", "Al 1.17 3.74 -4.11", "Al 2.41 0.88 -4.59", "H -2.54 -2.79 -0.78", "H 2.62 -1.98 -2.65", "O -2.00 -0.84 -3.41", "O -2.81 2.51 -3.04", "O 2.09 -3.79 -1.73", "O -0.53 3.86 -3.84", "O 2.77 -2.29 -3.56", "O 1.20 -0.20 -5.12", "O 3.40 1.94 -5.59", "O -1.72 -0.36 -6.19", "O -3.01 -3.00 -1.59", "O -3.83 -0.08 -2.11", "H -0.16 -4.00 -2.31", "O 1.39 3.99 -5.84", "O -1.38 2.89 -6.44", "O 2.41 4.89 -3.53", "O 3.98 0.25 -3.91"]}, "run_times": ["the ground state of a slab in VASP, in PBEsol and then r²SCAN and then HSE06, with its answer to a field (124 atoms): 732 s on 16 vCPUs (Intel Xeon).", "a core hole of a slab in VASP, in PBEsol and then r²SCAN and then HSE06, 5 runs (124 atoms): 459 to 573 s each on 16 vCPUs (AMD EPYC, Intel Xeon)."]}